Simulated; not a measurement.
{"formula": "Y5Ag", "space_group": "P4/mmm", "property": "a calculation that gave no result", "of": {"calculation": "magnetocrystalline anisotropy", "settings": {"functional": "r2SCAN", "self-consistent": false}}, "method": {"name": "magnetocrystalline anisotropy, for the crystal as relaxed in r²SCAN", "program": "dft"}, "notes": ["The remaining notes are on the crystal's structure and ground state.", "r²SCAN can give a metal moments that are too large, or that the real one lacks, and can choose the wrong order."], "structure": {"cell": {"a": 3.674, "c": 13.487}, "sites": [["Y", "1a", 0, 0, 0], ["Y", "2g", 0, 0, 0.3668], ["Y", "2h", 0.5, 0.5, 0.1861], ["Ag", "1d", 0.5, 0.5, 0.5]], "relaxed_in": "r²SCAN", "starting_structure": "a calculated one from the Alexandria database"}, "ground_state": {"method": "r²SCAN", "program": "dft", "energy_above_hull_meV_per_atom": 49, "magnetic_order": "ferrimagnetic"}, "notes_on_the_results": {"notes": ["The anisotropy is not settled, since the spins' response to spin–orbit coupling could not be solved."]}, "run_times": {"this_calculation": ["r²SCAN single point with force-theorem magnetic anisotropy, stopped by an error (6 atoms, 200 k-points, spin-polarised): 20 s on 16 vCPUs (AMD EPYC)."]}}